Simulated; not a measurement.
{"formula": "LiZnN", "space_group": "F-43m", "property": "surface energy and band edges", "of": {"face": "(1 1 0)", "termination": "LiZnN, with LiZnN at 1.72 Å beneath it as cut"}, "method": {"name": "r²SCAN on a slab, with HSE06 for the band edges that are marked so", "program": "dft", "known_error": "In our tests on ten faces, ionisation energies were on average 0.4 eV off in HSE06 and 0.8 in r²SCAN, and up to 1.1 and 1.7 too low (MgO), and seven faces' affinities 0.3 and 0.4 eV off on average, and up to 0.9 and 1.2; the surface energy is untested."}, "notes": ["The cut breaks 12.0 Li–N (2.11 Å) and 12.0 Zn–N (2.11 Å) bonds per nm², for the two new faces together.", "The slab is bare and stoichiometric. A learned potential (PET-OMat) chose its cut and starting positions, from which r²SCAN relaxed it, with its middle held. A reconstruction may have been missed."], "caution": "The crystal's structure or ground state is in some doubt; see the notes after the results.", "values": {"surface_energy_J_per_m2": 1.21, "ionisation_energy_eV": 3.83, "electron_affinity_eV": 2.78, "ionisation_energy_hse06_eV": 4.19, "electron_affinity_hse06_eV": 2.29, "gap_at_face_eV": 1.05, "tensile_surface_stress_averaged_over_directions_N_per_m": 1.2, "outer_atoms_move_out_from_slab_middle_A": {"Li": 0.36, "Zn": -0.22, "N": -0.03}}, "structure": {"cell": {"a": 4.863}, "sites": [["Li", "4a", 0, 0, 0], ["Zn", "4b", 0.5, 0.5, 0.5], ["N", "4c", 0.25, 0.25, 0.25]], "relaxed_in": "r²SCAN", "starting_structure": "a measured one from the Crystallography Open Database", "slab": {"atoms": 36, "thickness_A": 20.6, "surface_cell": {"a": 3.44, "b": 4.86, "gamma": 90.0}}}, "ground_state": {"method": "r²SCAN", "program": "dft", "energy_above_hull_meV_per_atom": 0, "magnetic_order": "none"}, "notes_on_the_results": {"notes": ["The remaining notes are on the crystal's structure and ground state.", "Learned potentials relaxed some other structures of this formula and put them higher, and DFT didn't calculate them, so one may still be lower.", "At its size, the gap in r²SCAN is typically 20 to 40% too narrow, by our tests, and can be under half the real one."]}, "run_times": {"this_property": ["The learned potential PET-OMat, first guess at the structure, which DFT may not use (3 atoms): 8 s on 4 vCPUs (Intel Xeon).", "The learned potential PET-OMat, screening and relaxations of candidate slabs, 5 runs (at most 128 atoms): from 35 s (1 face) to 3.1 min (7 faces) on 16 vCPUs (AMD EPYC), summing to 7.5 min.", "r²SCAN single point, 11 runs: from 6 s (3 atoms, 324 k-points) to 2.9 min (3 atoms, 11,520 k-points) on 4 vCPUs (Intel Xeon), summing to 5.8 min.", "r²SCAN single point, 19 runs: from 7 s (30 atoms, 36 k-points, cell with vacuum) to 2.9 min (42 atoms, 256 k-points, cell with vacuum) on 16 vCPUs, summing to 16 min.", "r²SCAN relaxation in a fixed cell (27 atoms, 20 k-points, cell with vacuum, 6 steps): 22 s on 4 vCPUs (Intel Xeon 6975P-C).", "r²SCAN relaxation in a fixed cell, 7 runs (cell with vacuum): from 9 s (36 atoms, 35 k-points, 3 steps) to 2.7 min (84 atoms, 42 k-points, 9 steps) on 16 vCPUs (AMD EPYC), summing to 5.7 min.", "r²SCAN single point with band energies (36 atoms, 54 k-points, bands at 37 k-points, cell with vacuum): 25 s on 16 vCPUs (AMD EPYC).", "r²SCAN single point with band energies, 2 runs (3 atoms, bands at 1 k-point): 5 s (8×8×8 k-mesh) and 5 s (6×6×6 k-mesh) on 4 vCPUs (Intel Xeon).", "HSE06 single point (3 atoms, 8×8×8 k-mesh): 5 s on 16 vCPUs (Intel Xeon).", "HSE06 single point, 3 runs (cell with vacuum): from 30 s (27 atoms, 20 k-points) to 96 s (60 atoms, 12 k-points) on 16 vCPUs (AMD EPYC), summing to 3.0 min.", "Together these used 9.0 vCPU-hours.", "These runs were for 6 cuts of its faces together."]}}